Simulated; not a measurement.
{"formula": "Rb5AuO2", "space_group": "Cmcm", "property": "Mössbauer parameters", "of": {"nucleus": "197Au"}, "method": {"name": "r²SCAN+rVV10", "program": "dft", "known_error": "Those of linear gold(I) were 11 to 38% too small, and those of square-planar gold(III) up to 1.9 mm/s off, most of all where the measured one is near zero."}, "notes": ["Spin–orbit coupling is left out, which can move the gradients at and beside Au. In our tests it moved some heavy elements' by next to nothing, and Bi's in Bi₂Se₃ by over half.", "The line was fitted to shifts from −1.47 to +2.45 mm/s, so one outside that range may be further off."], "caution": "The crystal's structure or ground state is in some doubt; see the notes after the results.", "values": {"sites": {"Au": {"isomer_shift_mm_per_s": null, "quadrupole_splitting_mm_per_s": 0.1, "Vzz_1e21_V_per_m2": 0.99, "asymmetry": 0.12, "Vzz_axis": "along a"}}}, "structure": {"cell": {"a": 5.682, "b": 12.494, "c": 13.954}, "sites": [["Rb", "4c", 0, 0.2015, 0.25], ["Rb", "8f", 0, 0.0537, 0.6152], ["Rb", "8f", 0, 0.3398, 0.527], ["Au", "4c", 0, 0.4898, 0.25], ["O", "8f", 0, 0.1455, 0.0585]], "relaxed_in": "r²SCAN+rVV10", "starting_structure": "a calculated one from the Alexandria database"}, "ground_state": {"method": "r²SCAN+rVV10", "program": "dft", "energy_above_hull_meV_per_atom": 56, "magnetic_order": "none"}, "notes_on_the_results": {"notes": ["The parameters are for atoms at rest. Velocities are for the γ ray of 77.3 keV. The splitting has the sign of eQVzz, for the ground level's tabulated quadrupole moment Q of +547 mb (Stone, IAEA, INDC(NDS)-0833, 2021).", "At Au the isomer shift comes out as +8.24 mm/s.", "By Löwdin's projections in the DFT code, Au's d orbitals hold 9.96 electrons, and dxy + dx²−y² − (dxz + dyz)/2 − dz² is 0.00, with z along the axis of Vzz. These counts move charge from anions to cations, so they compare only between sites with like neighbours, and to about 0.03 electron. A positive imbalance makes Vzz more positive, but uneven p orbitals, which aren't counted, often outweigh it.", "The isomer shift is against a source in Pt, from the density at the nucleus by a straight line that is fitted to the measured shifts of 12 sites. It misses those by nearly a fifth of their range, so the shift isn't given as a value.", "The remaining notes are on the crystal's structure and ground state.", "In our tests on compounds of Rh, Ir, Pd, Pt or Au with oxygen or a halogen, so narrow a gap in r²SCAN+rVV10 was typically 45 to 65% narrower than HSE06's, which may itself be too wide."]}, "run_times": {"this_property": ["r²SCAN+rVV10 single point with electric field gradients (16 atoms, 80 k-points): 35 s on 4 vCPUs (Intel Xeon).", "r²SCAN+rVV10 single point (16 atoms, 80 k-points): 21 s on 16 vCPUs (Intel Xeon).", "Together these used 7.9 vCPU-minutes."]}}